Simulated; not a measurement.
{"formula": "Fr2PaF6", "space_group": "P-3m1", "property": "band gap", "method": {"name": "HSE06, without phonons or spin–orbit coupling", "program": "dft", "known_error": "We have no test on such magnets, and in our tests on four magnetic dioxides of actinides HSE06 missed the measured gap by 0.3 eV on average."}, "notes": ["The least direct gap is taken within one spin.", "Spin–orbit coupling, which is left out, splits the 5f bands of protactinium, and may change this gap markedly.", "The remaining notes are on the crystal's structure and ground state.", "Nearly all the compounds of Fr from which the hull is built are copies of like elements' compounds, so a missing competing phase is likelier than usual.", "Few compounds of Pa have been made, so a missing competing phase is likelier than usual.", "A partly filled 5f shell has several states in r²SCAN, and a calculation can end in one that is up to 0.1 eV per atom above the lowest, with another gap and another ranking of the magnetic orders.", "r²SCAN puts the filled 5f levels of protactinium too high and the empty ones too low, so the real gap may be much wider than r²SCAN's, as it was by 1.5 to 2 eV in our tests of three dioxides.", "r²SCAN can choose the wrong magnetic order, or give one to a crystal that really has none."], "caution": "The crystal's structure or ground state is in some doubt; see the notes after the results.", "structure": {"cell": {"a": 6.778, "c": 5.035}, "sites": [["Fr", "2d", "1/3", "2/3", 0.2981], ["Pa", "1a", 0, 0, 0], ["F", "6i", 0.1584, 0.8416, 0.7669]], "relaxed_in": "r²SCAN", "starting_structure": "a guess, made by putting other elements into another crystal's structure, with its cell estimated from like compounds, by learned potentials and a fit to DFT's volumes"}, "values": {"band_gap_eV": 3.07, "gap_type": "indirect, but nearly direct", "valence_top_at": "K", "conduction_bottom_at": "Γ", "least_direct_gap_eV": 3.09, "least_direct_gap_at": "Γ", "band_gap_with_spin_orbit_eV": null, "sizes_of_the_largest_moments_within_atomic_spheres_μB": {"Pa": 0.78}}, "ground_state": {"method": "r²SCAN", "program": "dft", "energy_above_hull_meV_per_atom": 0, "band_gap_eV": 1.75, "band_gap_with_spin_orbit_eV": 1.53, "magnetic_order": "ferromagnetic", "kind_of_order_is_decided_in_this_method": false}, "notes_on_the_results": {"notes": ["Both edges belong to the majority spin.", "HSE06 with spin–orbit coupling isn't set up here for magnets. The change that the coupling makes in r²SCAN would leave a gap of 2.85 eV, but what it does to this partly filled shell there needn't hold in HSE06.", "The remaining notes are on the crystal's structure and ground state.", "The ground state's moments on protactinium are the spins alone, without the orbital moments that spin–orbit coupling brings. The real moments on protactinium, and their order, may be quite different, or they may vanish.", "The magnetic order is undecided, since the lowest states are too close to rank with confidence.", "The gap depends on the order: in r²SCAN and on the same k-points, another state, with opposed spins and no net moment, has a gap that is 0.06 eV wider."]}, "run_times": {"this_property": ["HSE06 single point with band energies, 2 runs (9 atoms, 36 k-points, bands at 2 k-points, spin-polarised): 95 s to 2.9 min each on 16 vCPUs.", "PBEsol+U single point, 2 runs (9 atoms, 18 k-points, spin-polarised): 13 s each on 4 vCPUs (Intel Xeon).", "PBEsol+U search for the lowest filling of the orbitals (9 atoms, 18 k-points, spin-polarised, light settings): 10 s on 4 vCPUs (Intel Xeon).", "Together these used 74 vCPU-minutes."]}}